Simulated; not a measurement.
{"formula": "LiBF4·H2O", "space_group": "Pnna", "property": "core-level binding energy in X-ray photoemission", "of": {"line": "O 1s"}, "method": {"name": "HSE06 without the valence electrons' spin–orbit coupling, with a core electron taken out of one atom in a supercell of 144 atoms, and the valence electrons relaxed (ΔSCF)", "program": "dft", "known_error": "In our tests without moments, this calculation in HSE06 missed 25 measured lines of B to Ti by 0.45 eV on average, mostly on the low side."}, "notes": ["The hole leaves the supercell charged. The DFT code adds 0.97 eV for its periodic images, with the electrons' permittivity of 1.8 to 1.9 that it gives in r²SCAN.", "Counted from the valence band's top, an energy tells as much of that top as of the atom's charge, and a spectrum that is counted from the Fermi level would lie higher.", "The energies are the calculation's own, with no measured line to set their scale. In the supercell, the DFT code's search for a lower state of the electrons was off. Satellites, vibrations and surfaces are left out.", "The remaining notes are on the crystal's structure and ground state.", "The gap in r²SCAN is typically 20 to 30% too narrow, by our tests."], "values": {"binding_energy_from_the_valence_band_top_eV": 528.62, "counted_from": "the valence band's top"}, "structure": {"cell": {"a": 10.081, "b": 13.215, "c": 5.045}, "sites": [["Li", "4c", 0.25, 0, 0.0344], ["Li", "4d", 0.1315, 0.25, 0.25], ["H", "8e", 0.0314, 0.0999, 0.0305], ["H", "8e", 0.1234, 0.1465, 0.8222], ["B", "8e", 0.1284, 0.6252, 0.982], ["O", "8e", 0.1213, 0.1239, 0.0046], ["F", "8e", 0.0144, 0.6854, 0.9909], ["F", "8e", 0.127, 0.5573, 0.1945], ["F", "8e", 0.1302, 0.5713, 0.7416], ["F", "8e", 0.2419, 0.6862, 0.9959]], "relaxed_in": "r²SCAN", "starting_structure": "a calculated one from the Materials Project"}, "ground_state": {"method": "r²SCAN", "program": "dft", "energy_above_hull_meV_per_atom": 0, "magnetic_order": "none"}, "notes_on_the_results": {"notes": ["The same calculation in plain r²SCAN gives 530.33 eV. Part of that difference is the core's own, and alike in all of the element's crystals."]}, "run_times": {"this_property": ["HSE06 single point (72 atoms, 8 k-points): 29 s on 16 vCPUs (AMD EPYC).", "r²SCAN DFPT permittivity and Born charges with their ground state (72 atoms, 16 k-points, further k-points of its own for the field's response): 40 s on 16 vCPUs (AMD EPYC).", "pydefect, image-charge correction: 1 s on 4 vCPUs (Intel Xeon).", "HSE06 ΔSCF core-level binding energy from a ground state and a spin-polarised core-hole run (144 atoms, 4 k-points): 46 min on 32 vCPUs (Intel Xeon).", "r²SCAN single point (72 atoms, 8 k-points): 15 s on 4 vCPUs (AMD EPYC).", "r²SCAN ΔSCF core-level binding energy from a ground state and a spin-polarised core-hole run (144 atoms, 4 k-points): 2.1 min on 16 vCPUs (AMD EPYC).", "Together these used 25 vCPU-hours."]}}